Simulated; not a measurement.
{"formula": "KNa4CuO2S", "space_group": "P4/mmm", "property": "electric field gradients and quadrupole couplings", "method": {"name": "r²SCAN", "program": "dft", "known_error": "In our tests on 74 crystals, 83 quadrupole couplings of various elements lay typically 10% from the measured ones, and within 25% four times in five, though small ones can be far off."}, "notes": ["The gradients are for atoms at rest. Vzz is the tensor's principal value of largest size. A coupling is the size of eQVzz/h, for the isotope's tabulated quadrupole moment Q (Stone, IAEA, INDC(NDS)-0833, 2021).", "The remaining notes are on the crystal's structure and ground state.", "r²SCAN binds monovalent Cu in oxides too weakly against divalent Cu and the metal, by about 0.1 eV for each Cu atom in our test against measurement. So it makes Cu₂O unstable against CuO and Cu, though the real one is stable.", "r²SCAN puts Cu's and Ag's filled d levels too high, so such a compound's gap is typically 0.6 to 1.1 eV too narrow, and can close."], "structure": {"cell": {"a": 4.547, "c": 8.668}, "sites": [["K", "1a", 0, 0, 0], ["Na", "4i", 0, 0.5, 0.2484], ["Cu", "1b", 0, 0, 0.5], ["O", "2g", 0, 0, 0.2945], ["S", "1c", 0.5, 0.5, 0]], "relaxed_in": "r²SCAN", "starting_structure": "a calculated one from the Open Quantum Materials Database"}, "values": {"sites": {"K": {"Vzz_1e21_V_per_m2": -2.6, "asymmetry": 0.0, "isotope": "39K", "quadrupole_coupling_size_MHz": 3.8, "highest_NQR_line_MHz": 1.9}, "Na": {"Vzz_1e21_V_per_m2": -2.91, "asymmetry": 0.11, "isotope": "23Na", "quadrupole_coupling_size_MHz": 7.32, "highest_NQR_line_MHz": 3.67}, "Cu": {"Vzz_1e21_V_per_m2": -9.51, "asymmetry": 0.0, "Vzz_axis": "along c (towards a neighbouring O)", "isotope": "63Cu", "quadrupole_coupling_size_MHz": 50.6, "highest_NQR_line_MHz": 25.3}, "O": {"Vzz_1e21_V_per_m2": 3.78, "asymmetry": 0.0, "isotope": "17O", "quadrupole_coupling_size_MHz": 2.34, "highest_NQR_line_MHz": 0.702}, "S": {"Vzz_1e21_V_per_m2": 3.97, "asymmetry": 0.0, "isotope": "33S", "quadrupole_coupling_size_MHz": 6.66, "highest_NQR_line_MHz": 3.33}}}, "ground_state": {"method": "r²SCAN", "program": "dft", "energy_above_hull_meV_per_atom": 24, "magnetic_order": "none"}, "notes_on_the_results": {"notes": ["By Löwdin's projections, Cu's d orbitals hold 9.57 electrons, and dxy + dx²−y² − (dxz + dyz)/2 − dz² is +0.41, with z along the axis of Vzz. These counts move charge from anions to cations, so they compare only between sites with like neighbours, and to about 0.03 electron. A positive imbalance makes Vzz more positive, but uneven p orbitals, which aren't counted, often outweigh it."]}, "run_times": {"this_property": ["r²SCAN single point with electric field gradients (9 atoms, 192 k-points): 11 s on 4 vCPUs (Intel Xeon).", "r²SCAN single point (9 atoms, 192 k-points): 15 s on 4 vCPUs (Intel Xeon).", "Together these used 1.7 vCPU-minutes."]}}